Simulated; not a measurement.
{"formula": "K2TeO3", "space_group": "P-3", "property": "point defect", "of": {"defect": "interstitial O"}, "method": {"name": "r²SCAN supercell at one k-point, searched from several starting structures in PBEsol, corrected for its size, and set against HSE06's band edges", "program": "VASP 6.6.1, with our DFT code for the band edges and the permittivity, and pydefect 0.10.1 for the correction", "known_error": "This sort of defect wasn't checked systematically, but donors' levels deeper than 0.1 eV were 0.4 eV from measured ones on average, and anion vacancies' 0.6 eV, and localised holes were up to 0.8 eV too deep; formation energies were 0.5 eV off for Schottky and Frenkel pairs, nearly all in halides, and a like calculation of neutral oxygen vacancies was 0.8 eV off."}, "notes": ["Charges from 0 to −2 were calculated, in a supercell of 72 atoms whose images lie 10.9 Å apart. There, at one mean-value k-point, away from Γ, VASP relaxed nine defect structures with PBEsol, and then, with r²SCAN, the best at each charge that the defect held. A relaxation stops, often at its first step in the second functional, once it is predicted to gain under 4 meV more in the first or 8 meV in the second, and that gain is counted. One that runs out of steps may have up to 50 meV left. The size correction (after Kumagai and Oba) uses a static permittivity of 5.6 to 7.1 by axis.", "Only its likeliest places were calculated, so a lower one may have been missed. Only the nearest neighbours are listed, so longer bonds may be left out. HSE06 often makes so wide a gap too narrow, by a few tenths of an eV or, in the widest, by over 2 eV, so levels may lie further from one edge or both than is given, and one just inside the true gap may be missed. The edges' error also passes into the formation energies of charged states, and of those with a shallow or localised carrier.", "The remaining notes are on the crystal's structure and ground state.", "The gap in r²SCAN is typically 20 to 30% too narrow, by our tests."], "caution": "Some of these results are doubtful; see the notes after them.", "values": {"host_band_gap_eV": 4.76, "stable_charges": [0, -1, -2], "further_charges_may_be_stable": true, "transition_levels": [{"charges": "0/-1", "above_valence_band_eV": null, "below_conduction_band_eV": null}, {"charges": "-1/-2", "above_valence_band_eV": 3.67, "below_conduction_band_eV": 1.09, "kind": "hole localised at the defect"}], "formation_energy_with_fermi_level_at_valence_band_top_eV": {"0": 0.69, "-1": 3.33, "-2": 7.0}, "formation_energy_with_fermi_level_in_mid_gap_eV": 0.69, "growth_for_these_energies": {"favours_the_defect": "most", "chemical_potentials_from_elements_at_0_K_eV": {"O": -1.1}, "in_equilibrium_with": ["solid K₂TeO₄ from our own calculations"]}, "opposite_growth": {"chemical_potentials_from_elements_at_0_K_eV": {"O": -2.04}, "in_equilibrium_with": ["solid K₂Te from the Materials Project"], "adds_to_formation_energy_eV": 0.94}, "unpaired_electrons": {"0": 0, "-1": 1, "-2": 0}}, "structure": {"cell": {"a": 6.293, "c": 7.045}, "sites": [["K", "1a", 0, 0, 0], ["K", "1b", 0, 0, 0.5], ["K", "2d", "1/3", "2/3", 0.1211], ["Te", "2d", "1/3", "2/3", 0.6419], ["O", "6g", 0.1058, 0.3792, 0.7635]], "relaxed_in": "r²SCAN", "starting_structure": "a measured one from the Crystallography Open Database"}, "ground_state": {"method": "r²SCAN", "program": "our DFT code", "energy_above_hull_meV_per_atom": 0, "magnetic_order": "none"}, "notes_on_the_results": {"notes": ["Aligned by the mean electrostatic potential, HSE06's valence-band top lies 0.59 eV below r²SCAN's, and its conduction-band bottom 0.28 eV above r²SCAN's, whose gap is 3.89 eV with the supercell's settings. These values leave out spin–orbit coupling, which hardly changes the ground state's gap. Unless it is said below, a deep level stays put while those edges move, so its depth changes by that edge's shift.", "The level (0/−1) isn't settled, since if the localised hole comes out too deep, it comes out too near the valence band. The crossing (0/−2) doesn't depend on that, and lies 3.15 eV above the valence-band top. At the level (−1/−2) the hole is localised on a pair of O that were 4.12 Å apart. Its energy is taken from the orbital that it empties, in the distorted cell with that orbital filled, since r²SCAN would spread it out, and moves with the valence-band top from r²SCAN to HSE06. In our tests holes that spread this far over their neighbours came out 0.2 to 0.3 eV too deep in a cell of the usual size.", "At a charge of −2, it has 2 Te at 2.17 Å and 4 K at 2.77 to 2.92 Å. At a charge of 0, it has 1 Te at 1.81 Å and 1 K at 2.58 Å. At a charge of −1 the defect has the localised hole. It is shared by two O, which close from 4.12 to 3.88 Å and hold 28% and 26% of its orbital. Another bond of 2.17 Å, between one O and one Te, shortens by 0.21 Å.", "From its element at 0 K, whatever else that would form, it costs 1.10 eV less.", "The following capture's numbers are only for information, and aren't settled, since the carrier is loosely trapped, and in GaN such a one's emission came out 0.8 eV too low. At a charge of −1 the defect can capture an electron from the conduction-band bottom, which frees 1.09 eV. The atoms then move, by 3.4 amu^½ Å in mass-weighted distance, and give 0.98 eV to phonons, so the emission peaks at 0.10 eV. Of that relaxation, 0.37 eV is the correction for the cell's size, mostly for the ions' polarisation beyond it. The motion and its forces are only those within the cell. By the forces that set off that motion, the phonons' mean energy is 55 meV, and so the Huang–Rhys factor is 18. That makes the band 0.55 eV wide at half its height in the cold, and 0.62 eV at 300 K. The two states' parabolas cross 0.00 eV up, which is the classical barrier to capture without light. Any error in HSE06's gap passes into these energies.", "No run was made at a positive charge, since the search stops where PBEsol shows no level of the defect's own for more holes, so such a state isn't ruled out.", "By this method a hole also traps itself in the perfect crystal, by 0.63 eV, so no more than the rest of its depth binds it to the defect.", "These numbers aren't settled, and are only for information. Counted from the valence-band top, the runs put the level (0/−1) at 2.63 eV.", "O₂ is taken as no richer than at 1000 K and 1 bar, and all else is at 0 K. With the Fermi level less than 1.43 eV below the conduction-band bottom its energy is below zero, so it would form until it had pushed the Fermi level back.", "Another form of this crystal is 3 meV per atom lower, so this one may be unstable to a distortion that this supercell can't hold."]}, "run_times": {"this_property": ["Our DFT code, r²SCAN single point (12 atoms, 4×4×4 k-mesh): 8 s on 4 vCPUs (AMD EPYC).", "Our DFT code, HSE06 single point with band energies (12 atoms, 3×3×3 k-mesh, bands at 3 k-points): 43 s on 16 vCPUs (AMD EPYC).", "Our DFT code, r²SCAN single point with band energies (12 atoms, 81 k-points, bands at 4 k-points): 9 s on 4 vCPUs (AMD EPYC).", "Our DFT code, r²SCAN DFPT Γ-point phonons, permittivity and Born charges with their ground state (12 atoms, 4×4×4 k-mesh, further k-points of its own for the field's response): 24 s on 16 vCPUs (AMD EPYC).", "pydefect, finite-size charge corrections, 15 runs: 2 to 4 s each on 4 vCPUs, summing to 35 s.", "Its runs, timed or not, include those on the perfect crystal, and any on an element, but not those behind its hull of competing phases."]}}